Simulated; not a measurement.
{"formula": "Ba2InGeSe5", "space_group": "Cmc2_1", "property": "plasma frequency and Fermi velocity", "method": {"name": "r²SCAN+rVV10", "program": "The DFT code and BoltzTraP2 26.3.1", "known_error": "In our tests on 28 metals, its plasma frequencies missed the measured ones by 13% in the median and were mostly too high, most of all in the magnets Fe and FeSn, at 1.7 and 2.6 times the measured."}, "notes": ["BoltzTraP2 interpolated the bands from 204 irreducible k-points. The sums over the Fermi surface are at 300 K, without spin–orbit coupling. The plasma frequency is Drude's, unscreened. All electrons are taken to have one mean free path λ, which isn't calculated. Correlations that make electrons heavier are left out."], "structure": {"cell": {"a": 4.25, "b": 19.103, "c": 12.76}, "sites": [["Ba", "4a", 0, 0.1156, 0], ["Ba", "4a", 0, 0.1268, 0.3879], ["In", "4a", 0, 0.4334, 0.2344], ["Ge", "4a", 0, 0.2289, 0.6687], ["Se", "4a", 0, 0.0428, 0.6246], ["Se", "4a", 0, 0.2841, 0.0388], ["Se", "4a", 0, 0.3035, 0.3106], ["Se", "4a", 0, 0.3542, 0.6915], ["Se", "4a", 0, 0.4986, 0.4093]], "relaxed_in": "r²SCAN+rVV10", "starting_structure": "a calculated one from the Alexandria database"}, "values": {"plasma_frequency_eV": 1.53, "rms_fermi_velocity_1e5_m_per_s": 3.31, "resistivity_times_mean_free_path_1e-16_ohm_m2": 74.1, "lowest_plasma_frequency_eV": 0.23, "highest_plasma_frequency_eV": 2.04, "resistivity_times_mean_free_path_along_best_axis_1e-16_ohm_m2": 49.5, "resistivity_times_mean_free_path_along_worst_axis_1e-16_ohm_m2": null}, "ground_state": {"method": "r²SCAN+rVV10", "program": "dft", "energy_above_hull_meV_per_atom": 99, "magnetic_order": "none"}, "notes_on_the_results": {"notes": ["The plasma frequency is 2.04 eV along a, 1.68 along c and 0.23 along b, with a root mean square of 1.53. On their own k-mesh, these sums have 0.24 states per eV and atom at the Fermi level.", "The resistivity times λ is 49.5 × 10⁻¹⁶ Ω m² along c, 50.4 along a and 2300 along b, with a harmonic mean of 74.1. A product of over 999 isn't given as a value, since it is only rough, and the k-mesh's noise can make it far too low."]}, "run_times": {"this_property": ["r²SCAN+rVV10 single point with band energies, 5 runs (18 atoms, 80 k-points): from 38 s (bands at 34 k-points) to 2.0 min (bands at 320 k-points) on 16 vCPUs (AMD EPYC), summing to 6.8 min.", "BoltzTraP2, band interpolation and Boltzmann transport, 3 runs (18 atoms, 2 bands): from 2 s (34 irreducible k-points) to 2 s (204 irreducible k-points) on 4 vCPUs (AMD EPYC), summing to 6 s.", "Together these used 1.8 vCPU-hours."]}}